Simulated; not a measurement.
{"formula": "Fe5RhIr2", "space_group": "I4/mmm", "property": "relaxed structure and formation energy", "method": {"name": "r²SCAN", "program": "dft", "known_error": "On magnetic metals in our tests, it missed measured formation enthalpies by 0.08 eV per atom and volumes by 2% on average. Its competing phases and elements may have used any of our builds. Put on one zero, their energies agreed within 0.13 meV per atom in nine of ten, but about one magnetic run in fifty ended in another state."}, "notes": ["A learned potential took the relaxation's first steps, and DFT finished it. No distortion of lower symmetry was looked for, except any that an order of spins or orbitals brings, so the crystal may be unstable against one.", "The values with spin–orbit coupling rest on a further run, with no atom moved and the spins started along c. All the others leave it out.", "The hull is built from a list of measured and predicted phases of these elements, in the same method. Most of those were relaxed by a learned potential and then loosely by DFT, which in a few left the potential's cell as it was.", "In our tests the cohesive energies of 22 transition metals missed by 0.4 eV per atom on average, and a compound carries its elements' errors in proportion.", "The states at the Fermi level are averaged over about 0.1 eV.", "A label such as Fe1 counts that element's sites, in the structure's order.", "The formation energy is relative to ferromagnetic bcc Fe, fcc Rh and fcc Ir.", "Our list of phases has no other structure of this formula, so none was compared.", "r²SCAN puts the magnetic metals Cr, Fe and Co too low in energy beside many of their compounds, so one that has been made can seem unstable, most of all where that element is among its competing phases. In our tests, the formation energies of CoSb, Co₂P, Zr₂Co, HfCo₂, FeGe, FeSi and Cr₃Si lay about 0.1 to 0.2 eV per atom above measured ones, but those of Pt's alloys with Cr or Fe (CrPt₃, FePt, FePt₃ and Fe₃Pt) lay about as far below.", "The magnetic orders were compared without spin–orbit coupling, which is strong on Rh and Ir, and can change which is lowest.", "r²SCAN can give a metal moments that are too large, or that the real one lacks, and can choose the wrong order."], "structure": {"cell": {"a": 5.955, "c": 5.936}, "sites": [["Fe", "2a", 0, 0, 0], ["Fe", "8f", 0.25, 0.25, 0.25], ["Rh", "2b", 0, 0, 0.5], ["Ir", "4c", 0, 0.5, 0]], "relaxed_in": "r²SCAN", "before_relaxation": {"source": "a calculated one from the Alexandria database", "space_group": "I4/mmm", "cell": {"a": 5.987, "c": 5.962}, "sites": [["Fe", "2a", 0, 0, 0], ["Fe", "8f", 0.25, 0.25, 0.25], ["Rh", "2b", 0, 0, 0.5], ["Ir", "4c", 0, 0.5, 0]]}}, "values": {"formation_energy_eV_per_atom": -0.193, "energy_above_hull_meV_per_atom": 0, "cohesive_energy_eV_per_atom": 5.57, "band_gap_eV": 0.0, "states_at_fermi_level_per_eV_per_atom": 0.29, "unenhanced_sommerfeld_coefficient_mJ_per_K2_per_mol_of_atoms": 0.69, "density_g_per_cm3": 12.1, "volume_Å3_per_atom": 13.15, "magnetic_order": "ferromagnetic", "kind_of_order_is_decided_in_this_method": true, "net_moment_μB_per_formula_unit": 18.54, "formation_energy_with_spin_orbit_eV_per_atom": -0.188, "band_gap_with_spin_orbit_eV": 0.0, "states_at_fermi_level_with_spin_orbit_per_eV_per_atom": 0.32, "dimensions_of_bonding": 3, "is_polar": false, "nearest_neighbours_Å": {"Fe–Fe": 2.58, "Fe–Ir": 2.58, "Fe–Rh": 2.58}, "neighbours": {"Fe1": "8 Fe at 2.58 Å, 2 Rh at 2.97 Å and 4 Ir at 2.98 Å", "Fe2": "8 Fe (2 at 2.58, 2 at 2.97 and 4 at 2.98 Å), 2 Rh at 2.58 Å and 4 Ir at 2.58 Å", "Rh": "10 Fe (8 at 2.58 and 2 at 2.97 Å) and 4 Ir at 2.98 Å", "Ir": "10 Fe (8 at 2.58 and 2 at 2.98 Å), 2 Ir at 2.97 Å and 2 Rh at 2.98 Å"}, "lowest_mixture_of_other_formulas": [{"formula": "FeIr", "space_group": "Pm-3m", "share_of_atoms": 0.333, "formation_energy_eV_per_atom": -0.2, "structure_is_by_analogy": true}, {"formula": "Fe3Ir", "space_group": "P4/mmm", "share_of_atoms": 0.333, "formation_energy_eV_per_atom": -0.164, "structure_is_by_analogy": true}, {"formula": "Fe5Rh3", "space_group": "Cmmm", "share_of_atoms": 0.333, "formation_energy_eV_per_atom": -0.212, "structure_is_from": "Alexandria"}], "energy_above_that_mixture_meV_per_atom": -1}, "run_times": {"relaxation_and_ground_state": ["The learned potential PET-OMat, first guess at the structure, which DFT may not use (8 atoms): 11 s on 4 vCPUs (AMD EPYC).", "r²SCAN single point, 6 runs (8 atoms): from 9 s (5×5×5 k-mesh, spin-polarised) to 30 s (864 k-points, spin-polarised) on 4 vCPUs (AMD EPYC), summing to 97 s.", "r²SCAN single point, 9 runs (spin-polarised): from 9 s (8 atoms, 8×8×8 k-mesh, light settings) to 20 s (16 atoms, 432 k-points) on 16 vCPUs (AMD EPYC), summing to 2.2 min.", "r²SCAN relaxation, 4 runs (spin-polarised): from 11 s (8 atoms, 8×8×8 k-mesh, 5 steps) to 47 s (16 atoms, 245 k-points, 7 steps) on 16 vCPUs (AMD EPYC), summing to 1.8 min.", "r²SCAN single point (8 atoms, 8×8×8 k-mesh, spin-polarised, light settings): 50 s on 4 vCPUs (AMD EPYC).", "r²SCAN single point with band energies (8 atoms, 864 k-points, bands at 197 k-points, spin-polarised): 20 s on 16 vCPUs (AMD EPYC).", "r²SCAN single point with density of states (8 atoms, 192 k-points, 1,536-point k-mesh for the density of states, spin-polarised): 8 s on 16 vCPUs (AMD EPYC).", "r²SCAN+SOC single point with density of states (8 atoms, 192 k-points, 1,536-point k-mesh for the density of states): 22 s on 16 vCPUs (AMD EPYC).", "Together these used 87 vCPU-minutes."]}}